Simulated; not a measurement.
{"formula": "Bi3GaS6", "space_group": "Cmc2_1", "property": "orbital make-up of the electronic states", "method": {"name": "r²SCAN+rVV10, with Löwdin's projections of the states", "program": "our DFT code", "known_error": "In our tests on 61 crystals, our DFT code and VASP agreed within 0.05 eV on a centre and 1 point on a share nine times in ten, but another choice of orbitals often changes a share by 10 to 60% of itself, and typically moves a centre by 0.1 eV, or by 0.3 for an early metal's d and 0.7 for a metal's p."}, "notes": ["Our DFT code projects the states on free atoms' orbitals, made orthogonal by Löwdin's method, and our own script averages over energy, so counts and shares are approximate.", "A shell's centre is the mean energy of the middle 80% of its filled states, over all its element's atoms, and its marks are the means around their 10% and 90% points. Its count includes its share of the bonds, so a formally empty shell has one too.", "Energies are from the valence-band top, and states are counted down to −17 eV. A shell may have gaps between its marks, so its centre is a mean and needn't be a level. Weight in a distant band can pull a mark far out, and the centre too.", "The shares of the highest filled and the lowest empty state are means over any states that are degenerate with them. Those within 0.3 eV can differ, since a flatter band nearby can outweigh that state.", "The rest of the states lies in shells that aren't named, such as most elements' outer s, or in no orbital, as between the atoms.", "These states are calculated without spin–orbit coupling, which would split Bi 6p.", "The remaining notes are on the crystal's structure and ground state.", "Without spin–orbit coupling, the gap in r²SCAN+rVV10 of a compound of Pb, Bi or Po can be far wider than the real one, as it is in PbTe and Bi₂Te₃.", "With spin–orbit coupling a gap in r²SCAN+rVV10 is usually too narrow, so it needn't be nearer the real one than the gap without."], "structure": {"cell": {"a": 10.984, "b": 13.597, "c": 6.538}, "sites": [["Bi", "4a", 0, 0.1019, 0], ["Bi", "8b", 0.1861, 0.3959, 0.0706], ["Ga", "4a", 0, 0.3022, 0.6146], ["S", "4a", 0, 0.2798, 0.2744], ["S", "4a", 0, 0.4553, 0.7572], ["S", "8b", 0.1608, 0.028, 0.2877], ["S", "8b", 0.1639, 0.2353, 0.7826]], "relaxed_in": "r²SCAN+rVV10", "starting_structure": "a calculated one from the Alexandria database"}, "values": {"filled_shells": {"Bi 6s": {"electrons_per_atom": 2.0, "centre_eV": -9.69, "lower_mark_eV": -13.2, "upper_mark_eV": -2.7}, "Bi 6p": {"electrons_per_atom": 2.1, "centre_eV": null, "lower_mark_eV": null, "upper_mark_eV": -1.6}, "Ga 4s": {"electrons_per_atom": 1.0, "centre_eV": -7.71, "lower_mark_eV": -13.4, "upper_mark_eV": -4.6}, "Ga 4p": {"electrons_per_atom": 1.7, "centre_eV": null, "lower_mark_eV": null, "upper_mark_eV": -1.6}, "S 3p": {"electrons_per_atom": 4.7, "centre_eV": -2.07, "lower_mark_eV": -5.0, "upper_mark_eV": -0.4}}, "shares_within_0.3_eV_of_the_valence_band_top_percent": {"S 3p": 87, "Bi 6s": 8, "Bi 6p": 2, "the rest": 2}, "shares_within_0.3_eV_of_the_conduction_band_bottom_percent": {"Bi 6p": 62, "S 3p": 17, "Ga 4s": 3, "Ga 4p": 2, "the rest": 16}, "shares_of_the_highest_filled_state_percent": {"S 3p": 95, "Bi 6s": 2, "Bi 6p": 1, "the rest": 1}, "shares_of_the_lowest_empty_state_percent": {"Bi 6p": 63, "S 3p": 12, "Ga 4s": 4, "Ga 4p": 2, "Bi 6s": 1, "the rest": 18}}, "ground_state": {"method": "r²SCAN+rVV10", "program": "our DFT code", "energy_above_hull_meV_per_atom": 34, "magnetic_order": "none"}, "notes_on_the_results": {"notes": ["Part of Bi 6p lies far down, among the s bands, which pull its lower mark down to −11.7 eV, and can pull its centre too, which comes out at −4.05 eV, so neither is given as a value.", "Part of Ga 4p lies far down, among the s bands, which pull its lower mark down to −12.9 eV, and can pull its centre too, which comes out at −6.32 eV, so neither is given as a value."]}, "run_times": {"this_property": ["Our DFT code, r²SCAN+rVV10 single point with density of states (20 atoms, 36 k-points, 441-point k-mesh for the density of states): 81 s on 16 vCPUs (AMD EPYC)."]}}